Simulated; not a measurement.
{"formula": "YNi6Ga6", "space_group": "Immm", "property": "Bader charges", "method": {"name": "r²SCAN, with Bader's analysis of the density", "program": "our DFT code", "known_error": "In our tests on over 100 crystals, our DFT code's and VASP's mean charges of an element differed by 0.01 e in the median, and by about 0.3 e at most, in perchlorates, where our DFT code's match a calculation with all the electrons."}, "notes": ["Sites are numbered by element in the order of the structure's list, and are given only where an element's atoms differ by 0.05 e or more.", "A Bader charge is not an oxidation state: in a salt it's usually smaller, and in an alloy it also counts how the atoms share the space.", "Our own script averages the atoms' charges, and gives any maximum of the density on a bond between two like atoms of a non-metal or metalloid to those atoms.", "Electrons between the atoms, as in an electride, count as an atom's unless the density has a maximum there."], "caution": "The crystal's structure or ground state is in some doubt; see the notes after the results.", "values": {"mean_charges_e": {"Y": 1.66, "Ni": -0.38, "Ga": 0.1}, "charges_of_unlike_sites_e": {"Ga1": 0.06, "Ga2": 0.19, "Ga3": 0.06}, "mean_basin_volumes_Å3": {"Y": 14.0, "Ni": 12.7, "Ga": 14.0}}, "structure": {"cell": {"a": 4.968, "b": 8.181, "c": 8.576}, "sites": [["Y", "2a", 0, 0, 0], ["Ni", "4h", 0, 0.2625, 0.5], ["Ni", "8k", 0.25, 0.25, 0.25], ["Ga", "4g", 0, 0.3436, 0], ["Ga", "4i", 0, 0, 0.3462], ["Ga", "4j", 0.5, 0, 0.1883]], "relaxed_in": "r²SCAN", "starting_structure": "a calculated one from the Open Quantum Materials Database"}, "ground_state": {"method": "r²SCAN", "program": "our DFT code", "energy_above_hull_meV_per_atom": 8, "magnetic_order": "ferromagnetic", "kind_of_order_is_decided_in_this_method": false}, "notes_on_the_results": {"notes": ["The remaining notes are on the crystal's structure and ground state.", "The magnetic order is undecided, since the lowest states are too close to rank with confidence. DFT often gives a metal weak moments that the real one lacks, so this one's may not be real."]}, "run_times": {"this_property": ["Our DFT code, r²SCAN single point with Bader charges (13 atoms, 540 k-points, spin-polarised): 2.0 min on 16 vCPUs (AMD EPYC)."]}}